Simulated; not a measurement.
{"formula": "RuAl3", "space_group": "P4_2/mnm", "property": "relaxed structure and formation energy", "method": {"name": "r²SCAN", "program": "dft", "known_error": "On alloys and other crystals with few anions or none in our tests, it missed measured formation enthalpies by 0.05 eV per atom and volumes by 1.5% on average. Its competing phases and elements may have used any of our builds. Put on one zero, their energies agreed within 0.13 meV per atom in nine of ten, but about one magnetic run in fifty ended in another state."}, "notes": ["A learned potential took the relaxation's first steps, and DFT finished it. No distortion of lower symmetry was looked for, except any that an order of spins or orbitals brings, so the crystal may be unstable against one.", "The hull is built from a list of measured and predicted phases of these elements, in the same method. Most of those were relaxed by a learned potential and then loosely by DFT, which in a few left the potential's cell as it was.", "In our tests the cohesive energies of 22 transition metals missed by 0.4 eV per atom on average, and a compound carries its elements' errors in proportion.", "A label such as Al1 counts that element's sites, in the structure's order.", "The formation energy is relative to hcp Ru and fcc Al.", "In an intermetallic compound, boride, carbide or silicide of a transition metal, the gap in r²SCAN can be too wide as well as too narrow."], "caution": "Some of these results are doubtful; see the notes after them.", "values": {"formation_energy_eV_per_atom": -0.52, "energy_above_hull_meV_per_atom": 79, "cohesive_energy_eV_per_atom": 4.79, "band_gap_eV": 0.26, "gap_is_direct": false, "least_direct_gap_eV": 0.96, "density_g_per_cm3": 4.38, "volume_Å3_per_atom": 17.26, "magnetic_order": "none", "dimensions_of_bonding": 3, "is_polar": false, "nearest_neighbours_Å": {"Ru–Al": 2.44}, "neighbours": {"Ru": "8 Al (2 at 2.44, 2 at 2.45 and 4 at 2.55 Å) and 1 Ru at 2.90 Å", "Al1": "2 Ru at 2.45 Å (180° apart) and 8 Al (4 at 2.90 and 4 at 3.01 Å)", "Al2": "3 Ru (1 at 2.44 and 2 at 2.55 Å) and 6 Al at 2.85 to 3.07 Å"}, "lowest_mixture_of_other_formulas": [{"formula": "Ru4Al13", "space_group": "C2/m", "share_of_atoms": 0.85, "formation_energy_eV_per_atom": -0.57}, {"formula": "RuAl2", "space_group": "Fddd", "share_of_atoms": 0.15, "formation_energy_eV_per_atom": -0.769, "structure_is_from": "the Materials Project"}], "energy_above_that_mixture_meV_per_atom": 79}, "structure": {"cell": {"a": 6.493, "c": 6.549}, "sites": [["Ru", "4f", 0.1578, 0.1578, 0], ["Al", "4c", 0, 0.5, 0], ["Al", "8j", 0.3446, 0.3446, 0.2655]], "relaxed_in": "r²SCAN", "before_relaxation": {"source": "a calculated one from the Alexandria database", "space_group": "P4_2/mnm", "cell": {"a": 6.528, "c": 6.593}, "sites": [["Ru", "4f", 0.1577, 0.1577, 0], ["Al", "4c", 0, 0.5, 0], ["Al", "8j", 0.3447, 0.3447, 0.2647]]}}, "notes_on_the_results": {"notes": ["With a gap as narrow as this crystal's, r²SCAN can put the wrong valley lowest, as it does in Ge.", "Another structure of this formula, one from Alexandria in space group Cmcm, is level with the crystal, and its volume is about 13% smaller.", "The relaxed crystal is itself among the listed phases, one built by analogy with a form of RuIn₃.", "No moments survive from a start with parallel spins.", "The band gap is indirect, from A to a point near k = (0.01, 0.01, 0.37). The least direct gap lies at a point near k = (0.31, 0.31, 0.5). Here k is in the reciprocal axes of the conventional cell."]}, "run_times": {"relaxation_and_ground_state": ["The learned potential PET-MAD, first guess at the structure, which DFT may not use (16 atoms): 15 s on 4 vCPUs (AMD EPYC).", "r²SCAN single point, 2 runs (16 atoms): 8 s (128 k-points) and 11 s (36 k-points, spin-polarised) on 4 vCPUs (AMD EPYC).", "r²SCAN relaxation (16 atoms, 5×5×5 k-mesh, 5 steps): 8 s on 16 vCPUs (AMD EPYC).", "r²SCAN single point with band energies, 2 runs (16 atoms, 5×5×5 k-mesh): 8 s (bands at 43 k-points) and 10 s (bands at 69 k-points) on 16 vCPUs (AMD EPYC).", "r²SCAN single point with band energies (16 atoms, 5×5×5 k-mesh, bands at 12 k-points): 8 s on 4 vCPUs (AMD EPYC).", "Together these used 9.7 vCPU-minutes."]}}